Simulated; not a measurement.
{"formula": "ZrVO4", "space_group": "P2/c", "property": "a calculation that gave no result", "of": {"calculation": "magnetocrystalline anisotropy", "settings": {"functional": "r2SCAN", "self-consistent": false}}, "method": {"name": "magnetocrystalline anisotropy, for the crystal as relaxed in r²SCAN+U (U = 1 eV on V)", "program": "dft"}, "notes": ["The remaining notes are on the crystal's structure and ground state.", "r²SCAN+U can choose the wrong magnetic order, or give one to a crystal that really has none.", "A U can give moments to a compound with one d electron that really has none, as it does the metal SrVO₃, and VO₂, whose ions really pair."], "structure": {"cell": {"a": 4.865, "b": 5.152, "c": 5.022, "beta": 97}, "sites": [["Zr", "2e", 0, 0.2387, 0.25], ["V", "2f", 0.5, 0.6964, 0.25], ["O", "4g", 0.2376, 0.0811, 0.5959], ["O", "4g", 0.2547, 0.4345, 0.9836]], "relaxed_in": "r²SCAN+U (U = 1 eV on V)", "starting_structure": "a calculated one from the Alexandria database"}, "ground_state": {"method": "r²SCAN+U", "program": "dft", "energy_above_hull_meV_per_atom": 2, "magnetic_order": "antiferromagnetic"}, "notes_on_the_results": {"notes": ["The anisotropy is not settled, since second variation couldn't be solved, and self-consistent runs alone aren't made for an order of so low a symmetry. The finest k-mesh has 64 points, with a smearing of 0.05 eV."]}, "run_times": {"this_calculation": ["r²SCAN single point with force-theorem magnetic anisotropy, stopped by an error (24 atoms, 50 k-points, spin-polarised): 28 s on 16 vCPUs (AMD EPYC).", "r²SCAN single point, 2 runs (24 atoms, spin-polarised): 10 s (50 k-points) and 15 s (64 k-points) on 16 vCPUs (AMD EPYC).", "pymatgen, Ewald sums of magnetic dipoles: 1 s on 4 vCPUs (AMD EPYC).", "Together these used 14 vCPU-minutes."]}}